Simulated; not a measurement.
{"material": "amorphous SiO₂/largely crystalline HfO₂ with an oxide layer of 75% Ba and 25% Ga", "family": "dipole layers between amorphous silica and largely crystalline hafnia", "design": {"dopant": "Ba", "codopant": "Ga", "share": 25}, "added_cations_1e14_per_cm2": {"Ba": 5.44, "Ga": 1.81}, "method": "Learned potentials made this structure. NEP89 quenched the two films, and PET-MAD relaxed them, and then, with every mass set to 25 u, melted the middle of the stack at 5000 K, held it at 3200 K for 4.5 ps, cooled it to 1400 K in 9 ps and then to 100 K, and relaxed it. r²SCAN at 500 eV (PAW, Γ point, dipole correction) then relaxed it for up to 12 steps, towards 0.12 eV/Å. Atoms tagged 0 stayed where the potentials put them, and those tagged 2 moved as one body. The undoped stacks' and crystalline oxides' values were calculated beforehand in the DFT code, with the same PAW files. A threshold shift is the vacuum step of a blank, which is the same stack with a layer of HfO₂, less this stack's.", "check_against_measurements": "This method missed its check: for six elements, differences between mean shifts were 0.32 V off, where 0.25 was allowed and predicting no change gives 0.44. That supports a large change's direction, and not its size. The other quantities are unchecked. No measured shift was compared for Ba. No measured shift was compared for Ga.", "limits": "There is no silicon channel, gate metal or fixed charge, and the layer was put at the interface by hand. The potentials have no explicit long-range electrostatics. PET-MAD's energies favour large dipoles more than r²SCAN's do, so it probably exaggerates differences between layers. The slab's free faces can set its gap. The melt's height is fixed by an assumed volume for each oxide, which the added thickness mostly repeats.", "note": "This is one small glass. Its step scatters from glass to glass by 0.6 to 1.2 V, depending on the layer, so only the mean of many is a prediction. A state's shares are as the DFT code divides it among the atoms, and another division would give other shares.", "zero_of_the_shifts": "The blank only adds HfO₂ to HfO₂, which should shift nothing, yet its vacuum step lies 0.26 ± 0.05 V from that of the stack with no layer, for an unknown cause. So the zero of these shifts is unsure by about that much, and those from the blank were mostly more negative than the measured ones.", "threshold_shift_of_all_cells_V": {"mean": -0.986, "standard_error": 0.088, "cells": 128, "mean_from_the_stack_with_no_layer": -0.721}, "r2SCAN": {"vacuum_step_hafnia_less_silica_eV": -1.304, "slab_gap_eV": 4.105, "highest_filled_state_shares": {"O": 0.95, "Si": 0.04, "Hf": 0.0, "Ba": 0.01, "Ga": 0.0}, "lowest_empty_state_shares": {"O": 0.4, "Si": 0.0, "Hf": 0.6, "Ba": 0.0, "Ga": 0.0}, "threshold_shift_V": 0.159, "largest_force_left_eV_per_angstrom": 0.08, "dopants": {"Ba": {"effective_coordination_number": 5.69, "oxygen_bond_angstrom": 2.753, "share_of_its_oxygens_on_Si": 0.57, "share_of_its_oxygens_on_Hf": 0.5}, "Ga": {"effective_coordination_number": 4.0, "oxygen_bond_angstrom": 1.836, "share_of_its_oxygens_on_Si": 0.62, "share_of_its_oxygens_on_Hf": 0.38}}, "Si_O_Si_bridges": 41, "oxygens_on_one_Si": 14, "O_O_bonds": 0}, "structure_from_the_learned_potentials": {"cell_angstrom": [10.5, 10.5, 29.0], "elements": "O O O O O O O O O Si O O Si Si O Si Si Si O O O O O O O Si O O O O O Si O O O O O O O O O O Si Si Si O Si O O O Si O O O Si Si O O Si Si Si O Si O Si Si O O Si O Si Si O Hf O O Hf Hf Hf O O Hf Hf O O O O Hf O O O O Hf Hf Hf Hf Hf O O O O Hf Hf O O O Hf O Hf O O O Hf Hf O O Hf O O Hf O Hf O O O Hf Hf O O O O O O Hf O O O O O O O O O O O O Ba Ba O Ba Ba O Ga O Ga O Ba O O O Ba", "tags": "01101110110101000101001000100111001000011100110111111101000100000100111121112212122111121122111111222112222212221121222222121221111122122212111111111111111111111", "positions_angstrom": [[2.528, 2.356, 7.599], [2.755, 8.114, 10.83], [0.766, 2.024, 12.692], [9.384, 2.866, 5.326], [3.034, 2.914, 11.782], [0.875, 4.369, 11.385], [2.494, 7.121, 15.17], [5.701, 1.542, 7.984], [5.052, 1.903, 10.591], [1.61, 7.959, 9.706], [9.777, 0.232, 5.595], [0.786, 6.748, 10.405], [1.121, 2.605, 8.373], [9.032, 0.805, 16.378], [4.651, 5.591, 5.056], [5.046, 5.304, 8.21], [5.757, 1.38, 6.371], [9.899, 9.846, 9.59], [10.267, 6.33, 7.411], [8.158, 2.007, 12.302], [6.161, 8.542, 7.713], [0.676, 4.146, 8.216], [7.217, 10.325, 11.104], [8.3, 8.687, 6.044], [2.06, 7.514, 8.197], [2.782, 2.344, 5.98], [3.37, 0.191, 11.575], [6.246, 7.569, 5.27], [6.214, 5.723, 7.178], [9.216, 8.687, 10.501], [0.964, 9.433, 9.63], [10.325, 5.542, 10.911], [2.756, 3.814, 5.292], [6.211, 10.37, 5.897], [7.443, 2.206, 9.752], [10.495, 1.789, 7.531], [9.468, 9.701, 8.05], [2.093, 6.323, 5.887], [4.251, 1.66, 5.758], [4.74, 9.244, 9.792], [1.273, 2.229, 9.93], [6.841, 7.814, 10.248], [6.706, 8.83, 6.216], [8.045, 3.649, 5.912], [3.942, 9.207, 11.218], [4.704, 1.561, 13.37], [3.29, 5.213, 5.875], [7.859, 8.332, 12.727], [10.061, 9.993, 16.256], [4.84, 6.634, 9.13], [4.115, 1.655, 11.887], [5.523, 4.005, 9.059], [9.494, 0.749, 10.245], [9.399, 5.858, 12.154], [1.117, 7.121, 6.925], [8.074, 1.26, 10.935], [1.428, 1.684, 5.331], [7.371, 4.934, 5.084], [9.78, 4.975, 8.178], [1.422, 2.787, 11.467], [6.162, 5.963, 5.573], [6.855, 2.518, 5.936], [9.676, 9.382, 6.479], [8.59, 4.231, 7.352], [10.389, 1.69, 5.899], [5.661, 8.064, 9.174], [3.717, 4.89, 7.405], [0.492, 8.458, 6.234], [7.745, 8.789, 11.173], [9.321, 5.169, 9.698], [5.905, 2.432, 9.332], [0.859, 6.784, 15.089], [3.563, 9.222, 23.944], [3.555, 4.239, 18.6], [0.011, 0.68, 20.226], [2.365, 5.942, 18.102], [1.814, 2.821, 23.514], [1.814, 8.07, 23.511], [1.81, 1.376, 19.688], [7.066, 6.781, 23.88], [1.909, 3.255, 19.18], [3.563, 5.406, 22.413], [5.314, 8.069, 23.512], [5.442, 10.426, 18.259], [2.159, 0.688, 17.914], [7.18, 0.22, 20.232], [7.091, 5.592, 20.308], [0.067, 0.156, 22.413], [3.695, 9.99, 15.975], [5.344, 5.474, 18.337], [0.062, 3.972, 23.937], [5.312, 9.536, 22.124], [3.508, 9.651, 17.84], [5.447, 1.304, 19.803], [5.158, 6.999, 19.734], [3.803, 6.355, 16.484], [7.139, 4.245, 18.669], [0.076, 6.202, 20.082], [0.065, 6.782, 23.88], [3.565, 1.532, 23.886], [1.814, 4.285, 22.122], [7.297, 9.456, 18.197], [7.187, 6.232, 16.214], [8.816, 9.54, 22.12], [1.816, 1.559, 21.932], [8.817, 6.811, 21.926], [8.814, 2.819, 23.507], [0.065, 9.223, 23.938], [8.72, 1.663, 19.814], [7.061, 3.97, 23.933], [5.31, 1.557, 21.926], [7.065, 1.53, 23.877], [8.689, 6.912, 19.766], [1.983, 7.05, 19.736], [5.314, 6.808, 21.928], [8.547, 0.689, 18.011], [5.312, 2.82, 23.507], [8.813, 4.288, 22.119], [8.819, 1.56, 21.924], [0.063, 5.405, 22.412], [1.816, 6.807, 21.928], [7.064, 0.154, 22.411], [3.606, 8.193, 20.092], [3.564, 3.973, 23.94], [3.579, 0.544, 20.26], [7.063, 5.405, 22.412], [3.564, 0.155, 22.417], [9.034, 3.366, 18.896], [0.13, 7.104, 16.507], [5.394, 6.34, 15.315], [3.564, 5.547, 20.294], [3.567, 4.318, 16.585], [1.817, 9.534, 22.12], [8.815, 8.072, 23.508], [6.853, 8.087, 19.609], [3.564, 6.78, 23.884], [0.064, 1.531, 23.884], [5.311, 4.286, 22.117], [4.464, 7.785, 17.74], [7.064, 9.221, 23.937], [6.92, 2.717, 20.02], [0.761, 5.23, 14.733], [1.621, 8.597, 18.404], [9.199, 8.588, 18.736], [7.579, 0.644, 15.698], [8.339, 6.177, 14.698], [1.562, 0.475, 14.685], [0.201, 4.394, 17.257], [8.307, 5.921, 18.06], [5.371, 2.374, 15.742], [3.046, 6.232, 12.668], [4.878, 2.723, 18.52], [0.034, 8.676, 17.448], [0.29, 7.768, 13.898], [9.116, 7.174, 13.376], [7.059, 4.172, 16.648], [5.95, 9.46, 14.385], [7.175, 8.245, 16.67], [4.586, 8.45, 12.465], [9.934, 2.065, 15.95], [9.304, 3.536, 13.751]]}, "structure_after_r2SCAN": {"cell_angstrom": [10.5, 10.5, 29.0], "elements": "O O O O O O O O O Si O O Si Si O Si Si Si O O O O O O O Si O O O O O Si O O O O O O O O O O Si Si Si O Si O O O Si O O O Si Si O O Si Si Si O Si O Si Si O O Si O Si Si O Hf O O Hf Hf Hf O O Hf Hf O O O O Hf O O O O Hf Hf Hf Hf Hf O O O O Hf Hf O O O Hf O Hf O O O Hf Hf O O Hf O O Hf O Hf O O O Hf Hf O O O O O O Hf O O O O O O O O O O O O Ba Ba O Ba Ba O Ga O Ga O Ba O O O Ba", "tags": "01101110110101000101001000100111001000011100110111111101000100000100111121112212122111121122111111222112222212221121222222121221111122122212111111111111111111111", "positions_angstrom": [[2.528, 2.356, 7.599], [2.748, 8.145, 10.85], [0.769, 2.038, 12.624], [9.384, 2.866, 5.326], [3.021, 2.992, 11.703], [0.786, 4.374, 11.361], [2.543, 7.594, 14.93], [5.701, 1.542, 7.984], [5.032, 1.909, 10.54], [1.617, 7.97, 9.705], [9.777, 0.232, 5.595], [0.784, 6.757, 10.347], [1.121, 2.605, 8.373], [9.077, 1.183, 16.29], [4.651, 5.591, 5.056], [5.046, 5.304, 8.21], [5.757, 1.38, 6.371], [9.887, 9.844, 9.59], [10.267, 6.33, 7.411], [8.142, 1.926, 12.349], [6.161, 8.542, 7.713], [0.676, 4.146, 8.216], [7.164, 10.35, 11.012], [8.3, 8.687, 6.044], [2.06, 7.514, 8.197], [2.782, 2.344, 5.98], [3.322, 0.252, 11.54], [6.246, 7.569, 5.27], [6.214, 5.723, 7.178], [9.164, 8.688, 10.471], [0.952, 9.44, 9.654], [10.309, 5.598, 10.882], [2.756, 3.814, 5.292], [6.211, 10.37, 5.897], [7.446, 2.256, 9.78], [10.495, 1.789, 7.531], [9.468, 9.701, 8.05], [2.093, 6.323, 5.887], [4.251, 1.66, 5.758], [4.682, 9.277, 9.717], [1.27, 2.218, 9.916], [6.769, 7.822, 10.252], [6.706, 8.83, 6.216], [8.045, 3.649, 5.912], [3.922, 9.274, 11.158], [4.703, 1.683, 13.292], [3.29, 5.213, 5.875], [7.8, 8.421, 12.693], [10.173, 10.457, 16.028], [4.809, 6.639, 9.118], [4.087, 1.728, 11.828], [5.529, 4.022, 9.072], [9.483, 0.747, 10.25], [9.373, 5.988, 12.094], [1.117, 7.121, 6.925], [8.063, 1.262, 10.935], [1.428, 1.684, 5.331], [7.371, 4.934, 5.084], [9.78, 4.975, 8.178], [1.407, 2.838, 11.421], [6.162, 5.963, 5.573], [6.855, 2.518, 5.936], [9.676, 9.382, 6.479], [8.59, 4.231, 7.352], [10.389, 1.69, 5.899], [5.615, 8.076, 9.153], [3.717, 4.89, 7.405], [0.492, 8.458, 6.234], [7.69, 8.818, 11.131], [9.296, 5.184, 9.685], [5.916, 2.448, 9.314], [0.939, 7.151, 14.851], [3.571, 9.789, 23.762], [3.538, 4.757, 18.442], [0.045, 1.196, 20.074], [2.376, 6.457, 17.909], [1.822, 3.388, 23.331], [1.823, 8.637, 23.329], [1.829, 1.905, 19.525], [7.074, 7.348, 23.698], [1.899, 3.783, 19.019], [3.572, 5.973, 22.231], [5.323, 8.636, 23.33], [5.445, 10.969, 18.027], [2.258, 1.232, 17.77], [7.18, 0.728, 20.066], [7.051, 6.117, 20.115], [0.076, 0.724, 22.231], [3.674, 10.387, 15.785], [5.327, 6.014, 18.102], [0.07, 4.539, 23.755], [5.321, 10.104, 21.942], [3.501, 10.136, 17.672], [5.466, 1.786, 19.638], [5.179, 7.535, 19.518], [3.82, 6.832, 16.324], [7.082, 4.677, 18.525], [0.068, 6.755, 19.877], [0.073, 7.35, 23.698], [3.574, 2.099, 23.704], [1.823, 4.853, 21.94], [7.301, 9.934, 17.8], [7.122, 6.527, 16.04], [8.825, 10.108, 21.938], [1.825, 2.126, 21.75], [8.826, 7.378, 21.744], [8.822, 3.386, 23.324], [0.073, 9.791, 23.756], [8.73, 2.133, 19.651], [7.07, 4.537, 23.751], [5.319, 2.125, 21.744], [7.074, 2.098, 23.695], [8.648, 7.402, 19.522], [1.981, 7.569, 19.542], [5.322, 7.376, 21.746], [8.717, 1.066, 17.925], [5.321, 3.387, 23.325], [8.822, 4.856, 21.936], [8.828, 2.128, 21.742], [0.072, 5.972, 22.229], [1.825, 7.375, 21.746], [7.073, 0.721, 22.229], [3.613, 8.742, 19.837], [3.573, 4.54, 23.757], [3.595, 1.08, 20.11], [7.072, 5.973, 22.229], [3.573, 0.722, 22.235], [8.998, 3.829, 18.713], [0.205, 7.506, 16.261], [5.339, 6.677, 15.052], [3.568, 6.092, 20.105], [3.548, 4.778, 16.431], [1.825, 10.101, 21.938], [8.824, 8.64, 23.326], [6.853, 8.606, 19.319], [3.572, 7.348, 23.701], [0.073, 2.098, 23.701], [5.32, 4.854, 21.935], [4.487, 8.286, 17.517], [7.073, 9.789, 23.755], [6.934, 3.194, 19.898], [0.905, 5.597, 14.502], [1.612, 9.091, 18.189], [9.167, 8.995, 18.397], [7.557, 0.74, 15.856], [8.413, 6.314, 14.646], [1.617, 0.112, 14.104], [0.152, 4.838, 17.065], [8.279, 6.325, 17.859], [5.124, 2.633, 15.766], [3.473, 6.278, 12.738], [4.915, 3.292, 18.433], [0.056, 9.082, 17.19], [0.258, 8.105, 13.689], [9.124, 7.319, 13.302], [6.917, 4.505, 16.527], [6.01, 9.838, 14.198], [7.13, 8.545, 16.424], [4.641, 8.588, 12.397], [9.705, 2.56, 15.835], [9.357, 3.688, 13.588]]}, "run_times": ["melt and quench of 2 cells with the learned potential PET-MAD, 64 runs (161 atoms): 2,061 to 5,702 s each on 4 vCPUs (AMD EPYC, Intel Xeon).", "r²SCAN relaxation, 128 runs (161 atoms): 118 to 1,322 s each on 16 vCPUs (AMD EPYC, Intel Xeon).", "HSE06 single point, 4 runs (161 atoms): 533 to 965 s each on 16 vCPUs (AMD EPYC, Intel Xeon)."]}